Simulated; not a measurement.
{"formula": "AgGaMo2O8", "space_group": "P-3m1", "property": "band gap under pressure", "method": {"name": "r²SCAN, from cells of slightly less and more volume with the shape and atoms relaxed, at 0 K", "program": "dft", "known_error": "In our tests of r²SCAN on nine mostly stiff crystals without moments, the gap's dE/d ln V was on average 1.0 eV from the measured one and its dE/dP 7 meV per GPa, though a soft crystal's error per GPa can be many times that."}, "notes": ["The remaining notes are on the crystal's structure and ground state.", "r²SCAN puts Cu's and Ag's filled d levels too high, so such a compound's gap is typically 0.8 to 1.5 eV too narrow, and can close."], "caution": "Some of these results are doubtful; see the notes after them.", "structure": {"cell": {"a": 5.637, "c": 6.365}, "sites": [["Ag", "1a", 0, 0, 0], ["Ga", "1b", 0, 0, 0.5], ["Mo", "2d", "1/3", "2/3", 0.2273], ["O", "2d", "1/3", "2/3", 0.9581], ["O", "6i", 0.1598, 0.8402, 0.3153]], "relaxed_in": "r²SCAN", "starting_structure": "a calculated one from the Alexandria database"}, "values": {"gap_slope_with_pressure_meV_per_GPa": -58.0, "gap_slope_with_log_volume_eV": 3.7, "least_direct_gap_slope_with_log_volume_eV": 3.87, "hydrostatic_bulk_modulus_GPa": 63.7}, "ground_state": {"method": "r²SCAN", "program": "dft", "energy_above_hull_meV_per_atom": 26, "band_gap_eV": 3.37, "magnetic_order": "none"}, "notes_on_the_results": {"notes": ["With 2% less and more volume (steps of 0.02 in ln V), and the shape and atoms relaxed, the pressure changes by +1.37 and −1.18 GPa, which is a bulk modulus of 63.7 GPa. Each 1% of volume changes a by 0.17% and c by 0.66%.", "The r²SCAN gap changes by −73 meV when squeezed and by +75 meV when stretched, so dE/d ln V is 3.70 eV and dE/dP is −58.0 meV per GPa.", "The least direct gap changes by −75 meV when squeezed and by +79 meV when stretched, so its dE/d ln V is 3.87 eV and its dE/dP is −60.7 meV per GPa.", "Its elastic constants didn't settle whether the structure is mechanically stable, and these results are for it with its symmetry kept."]}, "run_times": {"this_property": ["r²SCAN relaxation in a fixed cell, 5 runs (12 atoms, 288 k-points): from 6 s (1 step) to 11 s (4 steps) on 16 vCPUs (AMD EPYC), summing to 47 s.", "r²SCAN single point with band energies, 3 runs (12 atoms, 4×4×4 k-mesh, bands at 54 k-points): 13 s each on 4 vCPUs (AMD EPYC), summing to 39 s.", "Together these used 15 vCPU-minutes."]}}